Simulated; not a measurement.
{"formula": "CaAgSb", "space_group": "Pnma", "property": "phonon spectrum", "method": {"name": "harmonic phonons by finite displacements in r²SCAN", "program": "The DFT code for the forces and phonopy 4.13 for the interpolation, with our own scripts for the force constants and sums", "known_error": "In our tests of r²SCAN on insulators without moments, the highest optical frequency at Γ, without any longitudinal shift, was typically 1.3% from the measured one (91 crystals) and the entropy at 298 K 1.2% (62), with nine in ten within about 6 and 4%, but one soft polar mode was 30% too low."}, "notes": ["The force constants are from frozen waves at 8 distinct wavevectors, on a superlattice that is at least 9 Å across.", "The LO–TO splitting is from Born charges and ε∞ found by perturbation theory with r²SCAN.", "On a superlattice under 10 Å across the displacements may be off by 5% or more, since it has few of the long waves on which they rest.", "The sums over the modes are given whether or not the crystal survives to each temperature, and leave out anharmonicity and thermal expansion.", "An instability between the calculated wavevectors could be missed, as could a weak one to a uniform strain.", "The Debye temperature is that of a Debye spectrum with the same mean frequency, and can lie far from the usual one, which rests on the sound waves.", "The dispersion's lines are in the reciprocal axes of the conventional cell, and run from Γ up to the wave that doubles the primitive cell. A point with * is interpolated, which is least sure for the lowest branches, and can make a real mode imaginary. At ζ = 0 the longitudinal modes have their shift for that direction. On a superlattice under 10 Å across, a low mode with * can be off by half or more, as one was in our test of HfVGe.", "Wavevectors q are in the reciprocal axes of the conventional cell.", "The values leave out spin–orbit coupling.", "The remaining notes are on the crystal's structure and ground state.", "A real form can lie above another if it is made at high pressure or temperature. DFT can also misrank two forms, as r²SCAN puts rutile above anatase, and hcp Co above bcc."], "caution": "The crystal's structure or ground state is in some doubt; see the notes after the results.", "values": {"has_imaginary_modes": false, "highest_frequency_cm-1": 211, "optical_frequencies_at_gamma_cm-1": [38, 46, 48, 52, 55, 56, 61, 64, 89, 91, 93, 99, 106, 106, 116, 118, 121, 125, 128, 129, 130, 147, 153, 157, 157, 161, 162, 164, 174, 175, 182, 197, 211], "frequencies_at_zone_boundary_cm-1": {"q = (1/2, 0, 0)": [31, 31, 38, 38, 45, 45, 52, 52, 57, 57, 85, 85, 89, 89, 101, 101, 112, 112, 115, 115, 118, 118, 135, 135, 157, 157, 158, 158, 166, 166, 166, 166, 184, 184, 205, 205], "q = (0, 1/2, 0)": [33, 33, 49, 49, 60, 60, 61, 61, 75, 75, 82, 82, 92, 92, 99, 99, 115, 115, 123, 123, 127, 127, 140, 140, 148, 148, 157, 157, 165, 165, 177, 177, 184, 184, 186, 186], "q = (0, 1/2, 1/2)": [33, 33, 50, 50, 53, 53, 64, 64, 80, 80, 81, 81, 93, 93, 97, 97, 116, 116, 118, 118, 124, 124, 137, 137, 147, 147, 159, 159, 164, 164, 175, 175, 184, 184, 196, 196], "q = (0, 0, 1/2)": [33, 33, 40, 40, 52, 52, 53, 53, 70, 70, 72, 72, 84, 84, 100, 100, 104, 104, 126, 126, 127, 127, 130, 130, 150, 150, 157, 157, 170, 170, 171, 171, 185, 185, 197, 197], "q = (1/2, 1/2, 0)": [38, 38, 38, 38, 60, 60, 60, 60, 79, 79, 79, 79, 96, 96, 96, 96, 120, 120, 120, 120, 131, 131, 131, 131, 161, 161, 161, 161, 168, 168, 168, 168, 180, 180, 180, 180], "q = (1/2, 1/2, 1/2)": [39, 39, 39, 39, 59, 59, 59, 59, 80, 80, 80, 80, 99, 99, 99, 99, 119, 119, 119, 119, 126, 126, 126, 126, 157, 157, 157, 157, 172, 172, 172, 172, 182, 182, 182, 182], "q = (1/2, 0, 1/2)": [45, 45, 47, 47, 48, 48, 48, 48, 69, 69, 76, 76, 93, 93, 99, 99, 111, 111, 114, 114, 123, 123, 127, 127, 161, 161, 162, 162, 163, 163, 166, 166, 186, 186, 191, 191]}, "dispersion_cm-1": {"(ζ, 0, 0)": {"ζ = 0": [0, 0, 0, 38, 46, 48, 52, 55, 56, 62, 64, 90, 91, 93, 99, 106, 106, 116, 118, 121, 128, 128, 129, 130, 147, 153, 157, 158, 161, 164, 174, 175, 182, 192, 197, 211], "ζ = 1/4*": [19, 21, 35, 39, 45, 48, 50, 54, 56, 58, 70, 88, 90, 93, 95, 107, 108, 114, 116, 117, 124, 124, 132, 133, 151, 157, 158, 160, 160, 162, 172, 173, 181, 192, 198, 210], "ζ = 1/2": [31, 31, 38, 38, 45, 45, 52, 52, 57, 57, 85, 85, 89, 89, 101, 101, 112, 112, 115, 115, 118, 118, 135, 135, 157, 157, 158, 158, 166, 166, 166, 166, 184, 184, 205, 205]}, "(0, ζ, 0)": {"ζ = 0": [0, 0, 0, 38, 46, 48, 52, 55, 56, 61, 64, 89, 91, 93, 99, 106, 106, 116, 118, 121, 125, 128, 129, 130, 147, 153, 157, 157, 161, 162, 174, 175, 182, 195, 197, 211], "ζ = 1/4*": [29, 33, 41, 46, 55, 55, 60, 63, 64, 64, 70, 86, 89, 95, 95, 109, 109, 115, 119, 120, 124, 125, 130, 140, 152, 153, 153, 154, 162, 173, 175, 175, 177, 190, 194, 198], "ζ = 1/2": [33, 33, 49, 49, 60, 60, 61, 61, 75, 75, 82, 82, 92, 92, 99, 99, 115, 115, 123, 123, 127, 127, 140, 140, 148, 148, 157, 157, 165, 165, 177, 177, 184, 184, 186, 186]}, "(0, 0, ζ)": {"ζ = 0": [0, 0, 0, 38, 46, 48, 52, 55, 56, 61, 64, 89, 91, 93, 99, 106, 106, 116, 118, 121, 125, 128, 130, 135, 147, 153, 157, 157, 162, 164, 174, 175, 182, 183, 197, 211], "ζ = 1/4*": [18, 23, 35, 43, 47, 49, 52, 54, 56, 64, 67, 87, 88, 89, 98, 104, 105, 109, 120, 123, 126, 129, 131, 133, 148, 152, 157, 158, 163, 166, 173, 177, 178, 187, 197, 205], "ζ = 1/2": [33, 33, 40, 40, 52, 52, 53, 53, 70, 70, 72, 72, 84, 84, 100, 100, 104, 104, 126, 126, 127, 127, 130, 130, 150, 150, 157, 157, 170, 170, 171, 171, 185, 185, 197, 197]}}, "density_of_states": {"bin_width_cm-1": 20, "percent_of_modes": [0, 6, 14, 9, 13, 11, 13, 9, 15, 9, 1]}, "mean_frequency_cm-1": 114, "mean_frequency_by_element_cm-1": {"Ca": 157, "Ag": 74, "Sb": 110}, "debye_temperature_of_the_mean_frequency_K": 218, "widest_gap_cm-1": 0, "zero_point_energy_meV_per_atom": 21.1, "vibrational_free_energy_meV_per_atom": {"50 K": 20, "100 K": 13, "200 K": -15, "298 K": -54, "600 K": -219, "1000 K": -498}, "vibrational_entropy_J_per_K_mol_atoms": {"50 K": 7.5, "100 K": 18.6, "200 K": 33.7, "298 K": 43.2, "600 K": 60.4, "1000 K": 73.1}, "isochoric_heat_capacity_J_per_K_mol_atoms": {"50 K": 11.9, "100 K": 19.7, "200 K": 23.4, "298 K": 24.2, "600 K": 24.8, "1000 K": 24.9}, "isochoric_specific_heat_at_298_K_J_per_g_K": 0.269, "mean_on_site_force_constant_N_per_m": {"Ca": 61, "Ag": 42, "Sb": 98}, "rms_displacement_along_one_axis_at_298_K_Å": {"Ca": 0.108, "Ag": 0.146, "Sb": 0.101}, "rms_displacement_along_one_axis_at_0_K_Å": {"Ca": 0.054, "Ag": 0.051, "Sb": 0.039}, "rms_displacement_by_axis_at_298_K_Å": {"Ca": {"a": 0.106, "b": 0.108, "c": 0.111}, "Ag": {"a": 0.177, "b": 0.135, "c": 0.12}, "Sb": {"a": 0.103, "b": 0.096, "c": 0.104}}}, "structure": {"cell": {"a": 7.713, "b": 4.586, "c": 8.47}, "sites": [["Ca", "4c", 0.0223, 0.25, 0.1932], ["Ag", "4c", 0.1382, 0.25, 0.5634], ["Sb", "4c", 0.2566, 0.25, 0.8847]], "relaxed_in": "r²SCAN", "starting_structure": "a measured one from the Crystallography Open Database"}, "ground_state": {"method": "r²SCAN", "program": "dft", "energy_above_hull_meV_per_atom": 7, "magnetic_order": "none"}, "notes_on_the_results": {"notes": ["The optical frequencies at Γ are without the shift of the longitudinal modes, which takes none above the highest.", "The zone's boundary is listed only where a wave doubles the cell. The softest mode there has 59% of its kinetic energy on Ag and 35% on Sb. Ag moves furthest.", "The spectrum has no gap wider than 6 cm⁻¹.", "The remaining notes are on the crystal's structure and ground state.", "The crystal lies 7 meV per atom above another structure of this formula, one built by analogy with a form of CaAgAs, in space group P-62m.", "In r²SCAN, a gap as narrow as this crystal's is often half the real one, or less."]}, "run_times": {"this_property": ["r²SCAN single point (12 atoms, 192 k-points): 45 s on 4 vCPUs (AMD EPYC).", "r²SCAN single point, 50 runs: from 26 s (12 atoms, 192 k-points) to 2.0 min (24 atoms, 96 k-points) on 16 vCPUs (AMD EPYC), summing to 62 min.", "r²SCAN DFPT permittivity and Born charges with their ground state (12 atoms, 144 k-points, further k-points of its own for the field's response): 3.4 min on 16 vCPUs (AMD EPYC).", "phonopy, phonon spectrum and thermal properties from given force constants (12 atoms): 3 s on 4 vCPUs (Intel Xeon).", "phonopy, phonon density of states from given force constants (12 atoms): 1 s on 4 vCPUs (Intel Xeon).", "phonopy, phonon dispersion from given force constants (12 atoms): 1 s on 4 vCPUs (Intel Xeon).", "Together these used 17 vCPU-hours."]}}